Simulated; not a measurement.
{"material": "amorphous Si₂₈Ge₁₀Te₆₂", "family": "selector and phase-change alloys", "design": {"base": "Te", "second": "Si", "second_percent": 28, "third": "Ge", "third_percent": 10, "fourth": null, "fourth_percent": 0}, "nominal_atomic_percent": {"Ge": 10.0, "Si": 28.0, "Te": 62.0}, "method": "One cell of this glass, which learned potentials quenched from the melt and DFT then relaxed. One cell's values scatter about the glass's. The melts were cooled under a load, which was chosen to bring six trial glasses near their measured densities. So fast a quench leaves more disorder than a real glass has, and the composition may really crystallise or unmix. VASP then calculated the cells in r²SCAN+rVV10 at one k-point, without spin. A cell counts as relaxed if no force is over 0.15 eV/Å. A learned potential proposes how the ions follow a strain or a field, and directions in which it slides are pinned. That can leave one cell's modulus a fifth too high. The moduli are Voigt's averages, an upper bound. Neighbours are counted within 0.4 Å of the sum of their covalent radii but not across four-membered rings, and their means are over the atoms. The mean bond length averages each kind of bond's median. The formation energy is from the elements' crystals and molecules, whose runs had their own cutoff and k-meshes, with no correction. The electrons' responses are plain r²SCAN's. The spectrum is of independent electrons on a finer mesh, with the empty bands raised by HSE06's shift. Tauc's line is fitted where α is 100,000 to 400,000 per cm. The index is at 1550 nm, from that spectrum alone. The index leaves out the defects' absorption, below the Tauc gap or under 0.25 eV in r²SCAN. A nearly gapless cell's index can be a fifth from the others'.", "check_against_measurements": {"summary": "Against measurements on chalcogenide films and glasses, this method's mean error, and its root-mean-square error in a change, were: density 3% low and 4% (32 cases, and 1 with no value); Young's modulus 14% low and 20% (32 cases); index 7% high and 11% (18 cases); dielectric constant κ 4% high and 24% (8 cases, and 2 with no value); Tauc gap 22% low and 29% (27 cases). Over amorphous materials of all sorts, they were 1% high and 2% for 50 bond lengths, and 1% high and 13% for 53 coordination numbers. Between like materials the Tauc gap did no better than predicting no change. There were too few cases to judge dielectric constant κ. No formation energy or thermal conductivity was compared.", "properties": {"density": {"bar": "met", "least_change_taken_as_resolved": "10%"}, "Young's modulus": {"bar": "missed, with an error in a change of 20%, against a bar of 13% and 44% for predicting no change", "least_change_taken_as_resolved": "22%"}, "refractive index": {"bar": "missed, with an error in a change of 11%, against a bar of 3.5% and 22% for predicting no change", "least_change_taken_as_resolved": "13%"}, "mean bond length": {"bar": "missed, with an error in a change of 2.7% among films, against a bar of 2% and 22% for predicting no change", "least_change_taken_as_resolved": "4%"}, "mean coordination number": {"bar": "missed, with an error in a change of 13% (15% among films), against a bar of 10% and 69% for predicting no change", "least_change_taken_as_resolved": "17%"}}, "failed": {"Tauc gap, between like materials": "an error in a change of 29%, against a bar of 9% and 24% for predicting no change"}}, "atoms_in_the_cell": {"Ge": 10, "Si": 28, "Te": 62}, "density_g_per_cm3": 4.542, "youngs_modulus_gpa": 19.327, "mean_coordination": 2.74, "mean_bond_length_angstrom": 2.569, "formation_energy_ev_per_atom": 0.031, "bulk_modulus_gpa": 13.139, "shear_modulus_gpa": 7.701, "failures": [], "structure_from_the_learned_potential": {"cubic_cell_side_angstrom": 15.074, "positions_angstrom": {"Ge": [[2.152, 9.412, 11.597], [7.906, 4.503, 13.468], [0.391, 4.404, 9.331], [5.452, 12.961, 3.716], [8.638, 3.488, 9.472], [14.404, 13.619, 7.96], [11.878, 10.044, 9.526], [0.37, 7.024, 8.949], [6.019, 14.993, 14.243], [10.944, 13.793, 11.022]], "Si": [[8.105, 2.058, 6.022], [7.623, 11.132, 10.075], [3.578, 11.888, 2.51], [11.792, 3.915, 3.745], [13.385, 9.348, 6.491], [8.143, 4.132, 4.802], [9.35, 5.717, 6.085], [12.154, 1.211, 13.603], [5.31, 9.448, 4.667], [14.601, 2.726, 11.018], [3.322, 12.687, 0.291], [1.956, 6.993, 14.589], [3.466, 7.984, 7.43], [13.059, 6.771, 1.354], [4.956, 11.635, 11.542], [0.153, 13.4, 1.676], [4.675, 1.172, 5.469], [2.564, 3.507, 13.58], [9.561, 7.521, 14.31], [6.936, 14.747, 3.054], [10.82, 9.76, 11.686], [12.805, 0.616, 2.113], [4.786, 3.087, 12.86], [11.013, 1.879, 11.683], [1.603, 2.09, 7.425], [14.118, 10.649, 9.926], [6.384, 7.393, 5.285], [10.591, 11.341, 7.95]], "Te": [[7.169, 11.076, 4.189], [2.414, 2.168, 5.057], [6.104, 9.433, 11.146], [3.923, 10.33, 6.634], [11.558, 5.94, 14.576], [9.516, 4.223, 2.673], [6.213, 13.219, 10.033], [11.745, 11.082, 5.712], [3.375, 8.931, 13.845], [8.434, 10.012, 8.013], [1.518, 6.718, 6.46], [8.02, 14.222, 0.92], [5.722, 6.87, 7.675], [12.125, 8.6, 2.822], [9.876, 9.792, 0.225], [4.206, 0.92, 11.641], [2.958, 7.503, 9.912], [3.808, 9.346, 2.619], [2.873, 3.626, 8.996], [0.102, 0.829, 1.231], [0.937, 12.167, 14.663], [2.217, 3.539, 1.007], [14.444, 8.271, 4.491], [3.726, 5.836, 0.875], [13.848, 4.628, 2.45], [9.448, 7.695, 11.749], [1.451, 1.456, 12.42], [0.269, 10.56, 7.711], [12.859, 1.205, 9.949], [11.067, 1.789, 0.718], [1.518, 12.75, 3.704], [14.223, 13.017, 10.592], [8.831, 7.927, 4.963], [8.941, 0.556, 11.478], [8.694, 14.941, 4.873], [3.707, 0.034, 0.684], [12.222, 9.978, 13.796], [5.907, 4.878, 11.573], [5.4, 11.963, 14.048], [12.385, 13.859, 13.613], [5.643, 1.826, 3.227], [14.457, 3.245, 7.206], [9.259, 11.756, 11.954], [1.36, 5.518, 12.609], [13.928, 3.081, 13.456], [10.304, 13.762, 8.256], [11.827, 5.376, 5.799], [2.557, 11.861, 10.867], [12.77, 13.138, 2.263], [5.983, 2.184, 7.415], [8.877, 6.04, 8.495], [4.609, 13.789, 6.032], [1.61, 14.936, 8.635], [5.948, 5.214, 4.025], [10.684, 4.268, 11.144], [6.216, 2.758, 14.886], [12.46, 1.557, 4.439], [14.663, 8.986, 11.773], [7.408, 6.645, 0.053], [0.041, 8.146, 0.682], [12.226, 7.839, 8.183], [10.097, 2.242, 7.516]]}}, "structure_relaxed_by_dft": {"cubic_cell_side_angstrom": 15.103, "positions_angstrom": {"Ge": [[2.101, 9.48, 11.683], [8.01, 4.349, 13.489], [0.391, 4.487, 9.335], [5.438, 12.924, 3.667], [8.738, 3.484, 9.421], [14.527, 13.626, 8.0], [11.881, 10.098, 9.624], [0.363, 7.115, 8.951], [6.098, 14.919, 14.218], [10.522, 13.803, 11.297]], "Si": [[8.13, 2.044, 5.977], [7.539, 11.237, 10.033], [3.549, 11.834, 2.523], [11.808, 3.916, 3.791], [13.382, 9.46, 6.53], [8.164, 4.122, 4.804], [9.389, 5.683, 6.09], [12.151, 1.248, 13.581], [5.314, 9.419, 4.69], [14.662, 2.795, 11.021], [3.35, 12.665, 0.317], [1.939, 6.945, 14.599], [3.492, 8.026, 7.45], [13.075, 6.802, 1.405], [4.943, 11.684, 11.635], [0.193, 13.413, 1.628], [4.747, 1.129, 5.497], [2.567, 3.481, 13.592], [9.563, 7.515, 14.362], [6.966, 14.696, 3.035], [10.769, 9.837, 11.763], [12.876, 0.678, 2.052], [4.795, 3.055, 12.862], [11.074, 1.958, 11.657], [1.669, 2.096, 7.432], [14.128, 10.715, 10.018], [6.407, 7.385, 5.354], [10.655, 11.424, 8.054]], "Te": [[7.163, 11.0, 4.03], [2.493, 2.143, 5.069], [6.042, 9.489, 11.033], [3.989, 10.365, 6.666], [11.621, 6.008, 14.598], [9.548, 4.257, 2.683], [6.147, 13.339, 10.116], [11.756, 11.256, 5.778], [3.358, 8.92, 13.881], [8.429, 10.212, 7.949], [1.527, 6.802, 6.466], [8.09, 14.207, 0.907], [5.719, 6.842, 7.739], [12.157, 8.674, 2.835], [9.817, 9.828, 0.226], [4.177, 0.913, 11.608], [2.951, 7.607, 9.947], [3.732, 9.289, 2.7], [2.88, 3.696, 8.981], [0.174, 0.833, 1.235], [0.964, 12.218, 14.636], [2.244, 3.49, 1.001], [14.458, 8.336, 4.56], [3.801, 5.746, 0.705], [13.87, 4.656, 2.497], [9.473, 7.727, 11.793], [1.454, 1.429, 12.39], [0.236, 10.648, 7.779], [12.95, 1.221, 10.001], [11.108, 1.826, 0.681], [1.467, 12.712, 3.684], [14.342, 13.087, 10.662], [8.844, 7.94, 5.035], [8.875, 0.739, 11.522], [8.704, 14.925, 4.871], [3.8, 15.077, 0.63], [12.181, 10.084, 13.863], [6.065, 4.725, 11.537], [5.421, 11.84, 14.141], [12.125, 13.835, 13.514], [5.717, 1.768, 3.252], [14.54, 3.229, 7.197], [9.024, 11.73, 12.102], [1.321, 5.491, 12.627], [13.966, 3.047, 13.483], [10.45, 13.852, 8.613], [11.887, 5.436, 5.795], [2.538, 11.938, 10.995], [12.791, 13.207, 2.03], [6.056, 2.121, 7.459], [8.854, 6.044, 8.492], [4.705, 13.769, 6.027], [1.708, 14.967, 8.626], [5.982, 5.239, 4.068], [10.78, 4.325, 11.057], [6.244, 2.671, 14.881], [12.464, 1.499, 4.404], [14.656, 8.986, 11.82], [7.437, 6.539, 0.022], [0.056, 8.129, 0.704], [12.206, 7.93, 8.2], [10.17, 2.236, 7.407]]}}, "run_times": ["melt and quench on a learned NEP in LAMMPS, and an anneal on PET-MAD-S 1.6, 6 runs (100 atoms): 767 to 1,179 s each on 4 vCPUs (AMD EPYC).", "r²SCAN+rVV10 relaxation in VASP, 6 runs (100 atoms): 454 to 1,273 s each on 16 vCPUs (AMD EPYC, Intel Xeon).", "r²SCAN response to a field in VASP, 4 runs (100 atoms): 2,066 to 5,151 s each on 16 vCPUs (AMD EPYC).", "r²SCAN+rVV10 force constants in VASP, 4 runs (100 atoms): 540 to 750 s each on 16 vCPUs (AMD EPYC).", "r²SCAN+rVV10 elastic constants in VASP, 6 runs (100 atoms): 939 to 2,079 s each on 16 vCPUs (AMD EPYC, Intel Xeon).", "HSE06 levels in VASP, 4 runs (100 atoms): 169 to 194 s each on 16 vCPUs (AMD EPYC, Intel Xeon).", "r²SCAN optical spectrum in VASP, 4 runs (100 atoms): 438 to 764 s each on 16 vCPUs (AMD EPYC, Intel Xeon)."]}